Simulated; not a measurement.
{"formula": "AgHg2AlSe4", "space_group": "I-42m", "property": "infrared spectrum", "method": {"name": "r²SCAN+rVV10, from the harmonic vibrations at Γ and the Born charges, with the response to a field in r²SCAN", "program": "dft", "known_error": "In our tests of r²SCAN on 200 measured infrared and Raman lines of 41 crystals, half of the frequencies were within 1.6% and nine in ten within 7%, soft ones worst, but no intensity was compared with a measurement."}, "notes": ["By symmetry, the optical modes are 2A1 + 2B1, seen in Raman spectra alone; 4B2 + 6E, seen in both Raman and infrared spectra; and A2, seen in neither.", "The lines are at their harmonic, transverse frequencies. Stability away from Γ wasn't calculated. Intensities are areas, averaged over directions and for a mole of the formula as it's written. A relative one has the largest as 100, and is null where symmetry forbids the line. Brackets give the direction of the field that is absorbed. Only the main shares of the kinetic energy are given. A line with no motion named may still stretch bonds.", "The remaining notes are on the crystal's structure and ground state.", "The ground state's two gaps alone don't show whether spin–orbit coupling has inverted the bands.", "r²SCAN+rVV10 puts Cu's and Ag's filled d levels too high, so such a compound's gap is typically 0.6 to 1.1 eV too narrow, and can close."], "caution": "Some of these results are doubtful; see the notes after them.", "structure": {"cell": {"a": 6.065, "c": 11.549}, "sites": [["Ag", "2a", 0, 0, 0], ["Hg", "4d", 0, 0.5, 0.25], ["Al", "2b", 0, 0, 0.5], ["Se", "8i", 0.233, 0.233, 0.3857]], "relaxed_in": "r²SCAN+rVV10", "starting_structure": "a calculated one from the Alexandria database"}, "values": {"infrared_active_lines": 10, "strongest_line_cm-1": 349, "its_intensity_km_per_mol": 629, "total_intensity_km_per_mol": 1870, "highest_polar_longitudinal_frequency_cm-1": 361, "lines": [{"frequency_cm-1": 13, "symmetry": "E (⊥ c)", "relative_intensity": 2, "raman_active": true, "kinetic_energy": "Hg 37%, Ag 36%, Se 26%"}, {"frequency_cm-1": 21, "symmetry": "B1", "relative_intensity": null, "raman_active": true, "kinetic_energy": "Hg 89%"}, {"frequency_cm-1": 46, "symmetry": "E (⊥ c)", "relative_intensity": 7, "raman_active": true, "kinetic_energy": "Hg 73%, Se 21%"}, {"frequency_cm-1": 54, "symmetry": "B2 (∥ c)", "relative_intensity": 0, "raman_active": true, "kinetic_energy": "Ag 72%, Se 16%"}, {"frequency_cm-1": 112, "symmetry": "E (⊥ c)", "relative_intensity": 47, "raman_active": true, "kinetic_energy": "Se 37%, Ag 36%, Hg 22%"}, {"frequency_cm-1": 119, "symmetry": "B2 (∥ c)", "relative_intensity": 35, "raman_active": true, "kinetic_energy": "Se 50%, Hg 46%"}, {"frequency_cm-1": 156, "symmetry": "B2 (∥ c)", "relative_intensity": 4, "raman_active": true, "kinetic_energy": "Se 79%, Ag 15%"}, {"frequency_cm-1": 158, "symmetry": "A1", "relative_intensity": null, "raman_active": true, "kinetic_energy": "Se 100%"}, {"frequency_cm-1": 163, "symmetry": "A2", "relative_intensity": null, "raman_active": false, "kinetic_energy": "Se 100%"}, {"frequency_cm-1": 163, "symmetry": "E (⊥ c)", "relative_intensity": 7, "raman_active": true, "kinetic_energy": "Se 77%"}, {"frequency_cm-1": 168, "symmetry": "E (⊥ c)", "relative_intensity": 27, "raman_active": true, "kinetic_energy": "Se 84%"}, {"frequency_cm-1": 188, "symmetry": "B1", "relative_intensity": null, "raman_active": true, "kinetic_energy": "Se 89%"}, {"frequency_cm-1": 202, "symmetry": "A1", "relative_intensity": null, "raman_active": true, "kinetic_energy": "Se 100%"}, {"frequency_cm-1": 333, "symmetry": "B2 (∥ c)", "relative_intensity": 68, "raman_active": true, "kinetic_energy": "Al 82%, Se 18%", "motion": "stretches Al–Se"}, {"frequency_cm-1": 349, "symmetry": "E (⊥ c)", "relative_intensity": 100, "raman_active": true, "kinetic_energy": "Al 82%, Se 18%", "motion": "stretches Al–Se"}]}, "ground_state": {"method": "r²SCAN+rVV10", "program": "dft", "energy_above_hull_meV_per_atom": 17, "magnetic_order": "none"}, "notes_on_the_results": {"notes": ["The Born charges, as means over directions and each element's atoms, are 1.27 for Ag, 2.88 for Hg, 2.50 for Al and −2.38 for Se.", "The polar mode at 13 cm⁻¹ is so soft that a small error in the forces would move it far.", "The lowest vibration at Γ, at 13 cm⁻¹, is too near zero to tell whether the crystal would distort.", "Spin–orbit coupling may invert the bands, and these values, which leave it out, could then be far off."]}, "run_times": {"this_property": ["r²SCAN+rVV10 finite-difference Γ-point phonons with their ground state, 2 runs (8 atoms): 76 s (200 k-points) and 5.0 min (800 k-points) on 16 vCPUs (AMD EPYC).", "r²SCAN DFPT permittivity and Born charges with their ground state (8 atoms, 200 k-points, further k-points of its own for the field's response): 31 s on 16 vCPUs (AMD EPYC).", "Together these used 1.8 vCPU-hours."]}}